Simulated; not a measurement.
{"formula": "AlCrTaO6", "space_group": "P4_2nm", "property": "electric field gradients and quadrupole couplings", "method": {"name": "r²SCAN+U (U = 1 eV on Cr)", "program": "dft", "known_error": "In our tests on 74 crystals, none a known magnet or with a U, 83 quadrupole couplings lay typically 10% from the measured ones, but small ones can be far off, and in four salts with nearly degenerate d orbitals Fe's Mössbauer splittings were mostly 1.6 to 3 times too large."}, "notes": ["The gradients are for atoms at rest. Vzz is the tensor's principal value of largest size. A coupling is the size of eQVzz/h, for the isotope's tabulated quadrupole moment Q (Stone, IAEA, INDC(NDS)-0833, 2021). A site's number counts its element's sites in the structure's order.", "Spin–orbit coupling is left out, which can move the gradients at and beside Ta. In our tests it moved some heavy elements' by next to nothing, and Bi's in Bi₂Se₃ by over half.", "The gradients are those of the magnetic state, whose order, uneven filling of the orbitals or slight distortion can give a site a gradient or an asymmetry that the structure's symmetry forbids. Where it makes a site's atoms differ, the largest is given. An NQR line leaves out the hyperfine field of that order, which would split it.", "The remaining notes are on the crystal's structure and ground state.", "r²SCAN+U can choose the wrong magnetic order, or give one to a crystal that really has none."], "caution": "Some of these results are doubtful; see the notes after them.", "values": {"sites": {"Al": {"Vzz_1e21_V_per_m2": 0.43, "asymmetry": 0.1, "Vzz_axis": "at right angles to c", "isotope": "27Al", "quadrupole_coupling_size_MHz": 1.54, "highest_NQR_line_MHz": 0.46}, "Cr": {"Vzz_1e21_V_per_m2": -8.69, "asymmetry": 0.27, "isotope": "53Cr", "quadrupole_coupling_size_MHz": 31.5, "highest_NQR_line_MHz": 16.0}, "Ta": {"Vzz_1e21_V_per_m2": 15.6, "asymmetry": 0.27, "isotope": "181Ta", "quadrupole_coupling_size_MHz": 1197, "highest_NQR_line_MHz": 255}, "O1": {"Vzz_1e21_V_per_m2": 3.81, "asymmetry": 0.96, "isotope": "17O", "quadrupole_coupling_size_MHz": 2.36, "highest_NQR_line_MHz": 0.628}, "O2": {"Vzz_1e21_V_per_m2": 4.53, "asymmetry": 0.01, "isotope": "17O", "quadrupole_coupling_size_MHz": 2.8, "highest_NQR_line_MHz": 0.841}, "O3": {"Vzz_1e21_V_per_m2": 5.13, "asymmetry": 0.65, "isotope": "17O", "quadrupole_coupling_size_MHz": 3.17, "highest_NQR_line_MHz": 0.891}}}, "structure": {"cell": {"a": 4.515, "c": 8.84}, "sites": [["Al", "2a", 0, 0, 0], ["Cr", "2a", 0, 0, 0.331], ["Ta", "2a", 0, 0, 0.6618], ["O", "4c", 0.1904, 0.1904, 0.165], ["O", "4c", 0.2019, 0.2019, 0.8368], ["O", "4c", 0.2029, 0.2029, 0.4971]], "relaxed_in": "r²SCAN+U (U = 1 eV on Cr)", "starting_structure": "a calculated one from the Alexandria database"}, "ground_state": {"method": "r²SCAN+U", "program": "dft", "energy_above_hull_meV_per_atom": 59, "magnetic_order": "ferromagnetic"}, "notes_on_the_results": {"notes": ["Among the atoms of Al, Vzz lies along 2 different directions.", "By Löwdin's projections, Al's p orbital along the axis of Vzz holds 0.42 electrons, and the two across it 0.44 each on average. These counts move charge from anions to cations, so they compare only between sites with like neighbours, and to about 0.03 electron. In our tests an imbalance of under 0.2 electron followed the gradient poorly.", "Where the asymmetry is near 1, Vzz's sign and axis say little.", "The remaining notes are on the crystal's structure and ground state.", "The electrons with a U may settle in several states, and this is the lowest that a search found in this cell.", "In our tests on oxides of tetravalent or pentavalent Cr, so narrow a gap in r²SCAN with a U was typically a quarter of HSE06's. So it may be several times too narrow, though the only one that we could set against measurement was too wide."]}, "run_times": {"this_property": ["r²SCAN+U single point with electric field gradients (18 atoms, 256 k-points, spin-polarised): 20 s on 16 vCPUs (AMD EPYC).", "r²SCAN+U single point (18 atoms, 256 k-points, spin-polarised): 26 s on 16 vCPUs (AMD EPYC).", "Together these used 12 vCPU-minutes."]}}